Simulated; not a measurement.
{"formula": "Tl5Nb2S4Cl9", "space_group": "Immm", "property": "phonon spectrum", "method": {"name": "harmonic phonons by finite displacements in r²SCAN+rVV10", "program": "Our DFT code for the forces and phonopy 4.13 for the interpolation, with our own scripts for the force constants and sums", "known_error": "In our tests of r²SCAN, 11 of 136 crystals with a measured structure had an imaginary mode, and in 7 crystals whose lowest mode was at 20i to 73i cm⁻¹, VASP's lay within 9 cm⁻¹ of it."}, "notes": ["The force constants are from frozen waves at 5 distinct wavevectors, on a superlattice that is at least 13 Å across.", "The LO–TO splitting is from Born charges and ε∞ found by perturbation theory in our DFT code with r²SCAN.", "The zone's boundary is listed only where a wave doubles the cell.", "The dispersion's lines are in the reciprocal axes of the conventional cell, and run from Γ up to the wave that doubles the primitive cell. A point with * is interpolated, which is least sure for the lowest branches, and can make a real mode imaginary. At ζ = 0 the longitudinal modes have their shift for that direction.", "A negative frequency is an imaginary one.", "Wavevectors q are in the reciprocal axes of the conventional cell.", "The vibrations are calculated without spin–orbit coupling, which can shift them with such heavy atoms.", "The remaining notes are on the crystal's structure and ground state.", "The gap in r²SCAN+rVV10 is typically 20 to 30% too narrow, by our tests."], "caution": "Some of these results are doubtful; see the notes after them.", "structure": {"cell": {"a": 6.939, "b": 9.411, "c": 15.686}, "sites": [["Tl", "2a", 0, 0, 0], ["Tl", "8l", 0, 0.2834, 0.3343], ["Nb", "4j", 0.5, 0, 0.4079], ["S", "8n", 0.2558, 0.3932, 0], ["Cl", "2b", 0, 0.5, 0.5], ["Cl", "8l", 0, 0.2343, 0.1379], ["Cl", "8m", 0.2525, 0, 0.2891]], "relaxed_in": "r²SCAN+rVV10", "starting_structure": "a calculated one from the Materials Project"}, "values": {"has_imaginary_modes": true, "most_imaginary_frequency_cm-1": -46, "most_imaginary_at": "Γ", "highest_frequency_cm-1": 595, "optical_frequencies_at_gamma_cm-1": [-46, -11, 28, 29, 32, 32, 40, 42, 42, 43, 45, 45, 45, 53, 56, 58, 59, 69, 81, 95, 96, 102, 106, 109, 127, 142, 144, 147, 153, 158, 162, 170, 179, 182, 187, 190, 196, 200, 202, 216, 218, 221, 226, 229, 230, 233, 266, 283, 301, 304, 311, 315, 334, 344, 355, 583, 595], "frequencies_at_zone_boundary_cm-1": {"q = (0, 1/2, 1/2)": [-46, -10, 19, 21, 25, 27, 35, 35, 36, 38, 42, 43, 45, 46, 49, 49, 51, 52, 57, 58, 74, 81, 90, 98, 101, 112, 117, 126, 139, 146, 148, 152, 155, 157, 175, 178, 182, 188, 192, 193, 206, 210, 210, 212, 223, 229, 229, 233, 237, 274, 283, 299, 307, 311, 315, 335, 347, 354, 583, 595], "q = (0, 0, 1)": [-46, -7, 22, 27, 28, 28, 34, 35, 40, 40, 41, 44, 46, 46, 49, 53, 53, 56, 56, 59, 69, 84, 88, 93, 96, 97, 115, 124, 146, 150, 150, 156, 161, 166, 174, 177, 179, 182, 186, 188, 204, 209, 216, 219, 224, 224, 228, 232, 233, 277, 283, 298, 310, 312, 316, 337, 345, 353, 583, 595], "q = (1/2, 1/2, 0)": [-5, 26, 28, 32, 34, 34, 36, 38, 39, 41, 42, 44, 47, 51, 54, 57, 62, 67, 67, 78, 78, 86, 88, 89, 104, 111, 131, 133, 136, 139, 141, 145, 156, 159, 168, 183, 186, 189, 192, 196, 198, 205, 208, 211, 219, 231, 236, 237, 249, 266, 287, 297, 301, 307, 318, 325, 336, 360, 589, 590], "q = (1/2, 0, 1/2)": [-2, 27, 28, 31, 32, 32, 32, 36, 37, 39, 46, 46, 47, 52, 56, 56, 60, 69, 69, 75, 82, 84, 90, 93, 101, 101, 131, 134, 139, 140, 142, 155, 156, 161, 167, 183, 184, 187, 188, 197, 204, 204, 204, 219, 221, 225, 237, 237, 244, 265, 287, 297, 301, 308, 318, 325, 335, 361, 589, 590]}, "dispersion_cm-1": {"(ζ, 0, 0)": {"ζ = 0": [-41, 0, 0, 0, 4, 28, 29, 31, 32, 41, 42, 43, 45, 45, 45, 53, 56, 58, 59, 67, 69, 81, 95, 96, 102, 106, 115, 127, 142, 144, 147, 153, 161, 162, 170, 179, 182, 187, 190, 196, 200, 202, 216, 218, 221, 226, 229, 233, 235, 266, 283, 301, 304, 311, 315, 334, 344, 360, 585, 595], "ζ = 1/2*": [-3, 27, 29, 29, 29, 33, 35, 37, 38, 38, 45, 45, 48, 54, 56, 57, 59, 65, 70, 76, 80, 83, 89, 98, 100, 102, 130, 134, 140, 141, 142, 155, 156, 160, 168, 179, 181, 190, 191, 194, 203, 204, 205, 219, 221, 225, 237, 237, 245, 265, 287, 297, 301, 308, 318, 324, 335, 361, 589, 590], "ζ = 1": [-46, -7, 22, 27, 28, 28, 34, 35, 40, 40, 41, 44, 46, 46, 49, 53, 53, 56, 56, 59, 69, 84, 88, 93, 96, 97, 115, 124, 146, 150, 150, 156, 161, 166, 174, 177, 179, 182, 186, 188, 204, 209, 216, 219, 224, 224, 228, 232, 233, 277, 283, 298, 310, 312, 316, 337, 345, 353, 583, 595]}, "(0, ζ, 0)": {"ζ = 0": [-46, -11, 0, 0, 0, 28, 29, 31, 32, 40, 42, 43, 44, 45, 45, 45, 53, 56, 58, 60, 69, 95, 96, 96, 106, 109, 118, 127, 142, 144, 147, 153, 158, 162, 179, 180, 182, 187, 190, 196, 200, 203, 216, 218, 221, 229, 230, 233, 239, 266, 283, 301, 304, 311, 315, 334, 348, 355, 583, 595], "ζ = 1/4*": [-46, -10, 12, 16, 20, 27, 30, 33, 34, 40, 41, 41, 42, 45, 46, 47, 52, 55, 56, 61, 69, 88, 96, 100, 104, 109, 119, 126, 142, 145, 147, 153, 155, 158, 178, 180, 182, 187, 189, 196, 198, 210, 214, 216, 222, 227, 230, 233, 241, 268, 283, 300, 304, 311, 315, 334, 348, 355, 583, 595], "ζ = 1/2*": [-46, -10, 22, 26, 26, 29, 36, 36, 37, 38, 38, 43, 43, 43, 48, 49, 51, 52, 55, 61, 71, 81, 92, 100, 101, 112, 117, 125, 141, 144, 148, 152, 155, 157, 178, 178, 182, 186, 188, 197, 202, 208, 213, 215, 223, 226, 229, 233, 241, 273, 283, 299, 305, 312, 315, 335, 347, 354, 583, 595], "ζ = 1": [-46, -7, 22, 27, 28, 28, 34, 35, 40, 40, 41, 44, 46, 46, 49, 53, 53, 56, 56, 59, 69, 84, 88, 93, 96, 97, 115, 124, 146, 150, 150, 156, 161, 166, 174, 177, 179, 182, 186, 188, 204, 209, 216, 219, 224, 224, 228, 232, 233, 277, 283, 298, 310, 312, 316, 337, 345, 353, 583, 595]}, "(0, 0, ζ)": {"ζ = 0": [-46, -11, 0, 0, 0, 28, 29, 31, 32, 40, 41, 42, 43, 45, 45, 45, 53, 56, 58, 59, 81, 89, 95, 102, 104, 106, 109, 127, 142, 144, 147, 155, 158, 162, 170, 179, 182, 187, 196, 197, 200, 202, 218, 219, 221, 226, 229, 230, 233, 273, 283, 301, 311, 314, 315, 334, 344, 355, 583, 595], "ζ = 1/2*": [-46, -9, 14, 19, 28, 30, 31, 33, 37, 37, 41, 42, 46, 46, 48, 50, 50, 53, 58, 59, 80, 84, 91, 96, 99, 101, 112, 126, 145, 148, 148, 156, 157, 163, 171, 178, 182, 187, 188, 191, 206, 207, 216, 218, 222, 225, 229, 231, 233, 274, 283, 300, 310, 313, 315, 336, 344, 354, 583, 595], "ζ = 1": [-46, -7, 22, 27, 28, 28, 34, 35, 40, 40, 41, 44, 46, 46, 49, 53, 53, 56, 56, 59, 69, 84, 88, 93, 96, 97, 115, 124, 146, 150, 150, 156, 161, 166, 174, 177, 179, 182, 186, 188, 204, 209, 216, 219, 224, 224, 228, 232, 233, 277, 283, 298, 310, 312, 316, 337, 345, 353, 583, 595]}}, "density_of_states": {"bin_width_cm-1": 40, "percent_of_modes": [14, 19, 9, 11, 12, 13, 3, 8, 5, 0, 0, 0, 0, 0, 3], "percent_imaginary": 2.0}, "mean_frequency_cm-1": null, "zero_point_energy_meV_per_atom": null, "vibrational_entropy_J_per_K_mol_atoms": null, "isochoric_heat_capacity_J_per_K_mol_atoms": null}, "ground_state": {"method": "r²SCAN+rVV10", "program": "our DFT code", "energy_above_hull_meV_per_atom": 0, "magnetic_order": "none"}, "notes_on_the_results": {"notes": ["There are imaginary modes at 5 of the 5 wavevectors that were calculated. The lowest calculated mode is 46i cm⁻¹ at Γ. It has 88% of its kinetic energy on Cl and 11% on Tl, and moves the atoms mostly along a. Cl moves furthest. So the crystal would distort at 0 K, unless zero-point motion prevents it. Heat can make such a structure stable, which harmonic phonons can't show.", "The optical frequencies at Γ are without the shift of the longitudinal modes, which takes none above the highest.", "The sums over the modes don't count as values, since they need every mode to be real. With every imaginary mode, which is 2.0% of all, taken as a real one of the same size, the sums over the zone give a mean frequency of 160 cm⁻¹, a zero-point energy of 29.8 meV per atom, and at 298 K an entropy of 41.0 and a heat capacity of 23.2 J/(K·mol of atoms). The lowest gap in the spectrum runs from 249 to 263 cm⁻¹."]}, "run_times": {"this_property": ["Our DFT code, r²SCAN+rVV10 single point, 88 runs: from 12 s (20 atoms, 64 k-points) to 45 s (40 atoms, 32 k-points) on 16 vCPUs, summing to 43 min.", "Our DFT code, r²SCAN DFPT permittivity and Born charges with their ground state (20 atoms, 32 k-points, further k-points of its own for the field's response): 29 s on 16 vCPUs (AMD EPYC).", "phonopy, phonon spectrum and thermal properties from given force constants (20 atoms): 7 s on 4 vCPUs (AMD EPYC).", "phonopy, phonon density of states from given force constants (20 atoms): 4 s on 4 vCPUs (AMD EPYC).", "phonopy, phonon dispersion from given force constants (20 atoms): 2 s on 4 vCPUs (AMD EPYC).", "Together these used 12 vCPU-hours."]}}